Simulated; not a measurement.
{"formula": "BaCa2MgTe4", "space_group": "Cmcm", "property": "dielectric response", "method": {"name": "r²SCAN perturbation theory for the field, and r²SCAN+rVV10 finite displacements for the vibrations, at 0 K", "program": "dft", "known_error": "In our tests against measurements, in r²SCAN, electronic permittivities of main-group and closed-shell compounds were typically 4% too high (65 crystals)."}, "notes": ["The indices and the reflectance, at normal incidence, hold well below the gap and above the vibrations, and the polarisability is by Clausius and Mossotti's relation. A single permittivity is a mean over directions, and the single index and the reflectance follow from the mean electronic permittivity. The principal indices are listed lowest first, and the birefringence is their spread.", "Tensors have x along a and y in the plane of a and b, and a Born tensor is that of the atom at its site's listed position, with a row for each direction of the field. An element's sites are numbered in the structure's order.", "The listed frequencies are harmonic, at Γ and transverse, with each degenerate set given once, and a negative one is imaginary. Stability away from Γ wasn't calculated.", "The values leave out spin–orbit coupling.", "The remaining notes are on the crystal's structure and ground state.", "The gap in r²SCAN+rVV10 is typically 20 to 30% too narrow, by our tests.", "With spin–orbit coupling a gap in r²SCAN+rVV10 is usually too narrow, so it needn't be nearer the real one than the gap without."], "structure": {"cell": {"a": 4.57, "b": 15.316, "c": 15.656}, "sites": [["Ba", "4c", 0, 0.1226, 0.25], ["Ca", "8f", 0, 0.3723, 0.0535], ["Mg", "4c", 0, 0.8479, 0.25], ["Te", "4a", 0, 0, 0], ["Te", "4c", 0, 0.4501, 0.25], ["Te", "8f", 0, 0.2653, 0.616]], "relaxed_in": "r²SCAN+rVV10", "starting_structure": "a calculated one from the Alexandria database"}, "values": {"static_permittivity": null, "electronic_permittivity": 5.81, "ionic_permittivity": null, "refractive_index": 2.41, "principal_refractive_indices": [2.405, 2.406, 2.421], "birefringence": 0.016, "reflectance_below_the_gap": 0.171, "electronic_polarisability_Å3_per_formula_unit": 40.3, "static_permittivity_tensor": null, "electronic_permittivity_tensor": [[5.86, 0, 0], [0, 5.78, 0], [0, 0, 5.79]], "born_charges_e": [{"site": "Ba", "mean": 2.68, "tensor": [[2.76, 0, 0], [0, 2.82, 0], [0, 0, 2.47]]}, {"site": "Ca", "mean": 2.34, "tensor": [[2.45, 0, 0], [0, 2.32, 0.04], [0, -0.03, 2.25]]}, {"site": "Mg", "mean": 1.89, "tensor": [[1.93, 0, 0], [0, 1.81, 0], [0, 0, 1.93]]}, {"site": "Te1", "mean": -2.48, "tensor": [[-2.8, 0, 0], [0, -2.56, 0.37], [0, 0.34, -2.08]]}, {"site": "Te2", "mean": -2.24, "tensor": [[-2.61, 0, 0], [0, -2.25, 0], [0, 0, -1.86]]}, {"site": "Te3", "mean": -2.27, "tensor": [[-2.09, 0, 0], [0, -2.23, 0.14], [0, 0.1, -2.49]]}], "infrared_active_frequencies_cm-1": [-27, 35, 47, 68, 72, 72, 76, 81, 92, 94, 101, 105, 122, 158, 160, 164, 171, 196, 245, 262, 283], "permittivity_that_each_adds": null, "other_optical_frequencies_cm-1": [39, 41, 43, 45, 68, 68, 77, 78, 83, 92, 93, 97, 99, 121, 146, 146, 159, 164, 166, 190, 195, 245, 273, 289], "highest_polar_longitudinal_frequency_cm-1": 296}, "ground_state": {"method": "r²SCAN+rVV10", "program": "dft", "energy_above_hull_meV_per_atom": 46, "magnetic_order": "none"}, "notes_on_the_results": {"notes": ["The static permittivity is too unsure to count as a result. A vibration at Γ is imaginary, at 27i cm⁻¹, so in r²SCAN+rVV10 the crystal would distort, unless zero-point motion or heat holds it. The ions' response holds only at a minimum. Moving the atoms along the vibration at 27i cm⁻¹ would lower the space group to Cmc2_1. From the electrons and the real vibrations alone, the static permittivity would be 11.1 along a, 11.5 along b and 12.1 along c, with a mean of 11.6. That leaves out a polar vibration that came out imaginary or at zero, so a real crystal's value may be far higher for a field along that vibration's dipole.", "The lowest optical vibration's kinetic energy is 68% Te and 28% Ba, and the highest one's 87% Mg.", "By site, the lowest vibration's kinetic energy is 47% Te1, 28% Ba and 17% Te3.", "The structure's symmetry forbids piezoelectricity."]}, "run_times": {"this_property": ["r²SCAN+rVV10 finite-difference Γ-point phonons with their ground state (16 atoms, 40 k-points): 3.4 min on 16 vCPUs (Intel Xeon).", "r²SCAN DFPT permittivity and Born charges with their ground state (16 atoms, 40 k-points, further k-points of its own for the field's response): 87 s on 16 vCPUs (Intel Xeon).", "Together these used 78 vCPU-minutes."]}}